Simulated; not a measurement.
{"formula": "EuPtGe", "space_group": "P2_13", "property": "electric field gradients and quadrupole couplings", "method": {"name": "r²SCAN", "program": "our DFT code", "known_error": "These runs use our DFT code's usual PAW data, as the ground state did."}, "notes": ["The gradients are for atoms at rest. Vzz is the tensor's principal value of largest size. A coupling is the size of eQVzz/h, for the isotope's tabulated quadrupole moment Q (Stone, IAEA, INDC(NDS)-0833, 2021).", "Spin–orbit coupling is left out, which can move the gradients at and beside Eu and Pt. In our tests it moved some heavy elements' by next to nothing, and Bi's in Bi₂Se₃ by over half.", "We haven't compared a gradient at Eu with measurement, so the known error doesn't cover it.", "We haven't compared a gradient at Pt with measurement, so the known error doesn't cover it.", "The gradients are those of the magnetic state, whose order, uneven filling of the orbitals or slight distortion can give a site a gradient or an asymmetry that the structure's symmetry forbids. Where it makes a site's atoms differ, the largest is given. An NQR line leaves out the hyperfine field of that order, which would split it.", "The remaining notes are on the crystal's structure and ground state.", "r²SCAN puts Eu's filled 4f levels too high, which narrows the gap of a compound of divalent Eu or closes it, and its volume can be 5% too small.", "r²SCAN can choose the wrong magnetic order in a metal."], "caution": "Some of these results are doubtful; see the notes after them.", "values": {"sites": {"Eu": {"Vzz_1e21_V_per_m2": 4.14, "asymmetry": 0.0, "isotope": "151Eu", "quadrupole_coupling_size_MHz": 90.5, "highest_NQR_line_MHz": 27.1}, "Pt": {"Vzz_1e21_V_per_m2": 29.0, "asymmetry": 0.0, "Vzz_axis": "along ⟨111⟩"}, "Ge": {"Vzz_1e21_V_per_m2": 8.65, "asymmetry": 0.0, "isotope": "73Ge", "quadrupole_coupling_size_MHz": 41.0, "highest_NQR_line_MHz": 6.83}}}, "structure": {"cell": {"a": 6.532}, "sites": [["Eu", "4a", 0.124, 0.124, 0.124], ["Pt", "4a", 0.8273, 0.8273, 0.8273], ["Ge", "4a", 0.4227, 0.4227, 0.4227]], "relaxed_in": "r²SCAN", "starting_structure": "a measured one from the Crystallography Open Database"}, "ground_state": {"method": "r²SCAN", "program": "our DFT code", "energy_above_hull_meV_per_atom": 0, "magnetic_order": "ferromagnetic", "kind_of_order_is_decided_in_this_method": false}, "repeats": [{"of": "a calculation of field gradients", "report": ["Electric field gradients at Pt, by VASP in r²SCAN, for the crystal at rest. Vzz is the tensor's principal value of largest size, in 10²¹ V/m², and η its asymmetry. Every atom is held where it was in our DFT code's calculation of the field gradients.", "Pt: Vzz = +40.5 along ⟨111⟩ and η = 0.", "Among this site's atoms, Vzz lies along 4 different directions.", "Vzz at other sites: Eu +4.30, Ge +7.73.", "Spin–orbit coupling is left out, which can move the gradients at and beside Eu and Pt.", "The number of sites follows from the structure, which the repeat holds, so it isn't checked.", "In our repeats of about 150 crystals, VASP's gradients of over 10²¹ V/m² at Os to Hg differed in size from those of our DFT code by a median 19%, and were the larger four times in five."]}], "notes_on_the_results": {"notes": ["Among the atoms of Pt, Vzz lies along 4 different directions.", "By Löwdin's projections in our DFT code, Pt's d orbitals hold 9.00 electrons, and dxy + dx²−y² − (dxz + dyz)/2 − dz² is −0.22, with z along the axis of Vzz. These counts move charge from anions to cations, so they compare only between sites with like neighbours, and to about 0.03 electron. A positive imbalance makes Vzz more positive, but uneven p orbitals, which aren't counted, often outweigh it.", "The gradient at Pt is what is left of large parts that cancel.", "At Eu and Ge, a coarser mesh of k-points may change the gradient by up to a quarter, or by 0.04 × 10²¹ V/m² where it is small.", "The remaining notes are on the crystal's structure and ground state.", "The magnetic order is undecided, since the lowest states are too close to rank with confidence."]}, "run_times": {"this_property": ["Our DFT code, r²SCAN single point with electric field gradients (12 atoms, 686 k-points, spin-polarised): 3.5 min on 4 vCPUs (Intel Xeon).", "Our DFT code, r²SCAN single point with electric field gradients on a coarser k-mesh as a check (12 atoms, 432 k-points, spin-polarised): 3.6 min on 4 vCPUs (Intel Xeon).", "Our DFT code, r²SCAN single point (12 atoms, 432 k-points, spin-polarised): 63 s on 16 vCPUs (AMD EPYC).", "Together these used 45 vCPU-minutes."]}}